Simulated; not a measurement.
{"formula": "Co(H2PO4)2·2H2O", "space_group": "P2_1/c", "property": "magnetic ordering temperature, exchange couplings and magnons", "method": {"name": "r²SCAN+U+rVV10 (U = 2.3 eV on Co) fit to collinear orders' energies, with a classical Monte Carlo", "program": "The DFT code and UppASD 6.0.2", "known_error": "On oxides and fluorides with a U it was mostly too low, and came within a quarter of the measured ordering temperature for 7 of 9 in our first test but only 1 of 11 in a second, where it gave 0.1 to 2 times the measured one, and it was far too high for a ferromagnetic iodide."}, "notes": ["These values belong to the calculated collinear order, which may well not be the real one, and another order would have others.", "The couplings are from the energies of collinear orders, with the relaxed crystal held. 13 runs were made, in cells of up to 84 atoms. The k-meshes have 16 to 36 points.", "The model leaves out anisotropy, which can hold a collinear order against a small gain.", "The Curie–Weiss temperature is much rougher than an ordering temperature, and can have the wrong sign where couplings compete.", "A coupling's neighbours are the number of such pairs that an atom of its first site has, on average.", "With the same couplings, quantum spins S would have mean-field and Curie–Weiss temperatures (S + 1)/S times as large as these classical ones.", "With a U the couplings and magnons may still be too strong. Classical spins order too low, which can hide that in the temperature.", "The remaining notes are on the crystal's structure and ground state.", "In our tests on oxides, the gap in r²SCAN with a U missed measured ones by 0.5 eV on average, and was about as often too wide as too narrow.", "r²SCAN+U+rVV10 can choose the wrong magnetic order, or give one to a crystal that really has none."], "caution": "Some of these results are doubtful; see the notes after them.", "structure": {"cell": {"a": 5.24, "b": 9.897, "c": 8.603, "beta": 124.45}, "sites": [["Co", "2a", 0, 0, 0], ["H", "4e", 0.1268, 0.2224, 0.5105], ["H", "4e", 0.4548, 0.6106, 0.0984], ["H", "4e", 0.4062, 0.5775, 0.3368], ["H", "4e", 0.4155, 0.0461, 0.7295], ["P", "4e", 0.0907, 0.7152, 0.8375], ["O", "4e", 0.0264, 0.1689, 0.8597], ["O", "4e", 0.1323, 0.6329, 0.3655], ["O", "4e", 0.1458, 0.1669, 0.616], ["O", "4e", 0.4049, 0.6406, 0.9735], ["O", "4e", 0.4709, 0.0379, 0.2075]], "relaxed_in": "r²SCAN+U+rVV10 (U = 2.3 eV on Co)", "starting_structure": "a measured one from the Crystallography Open Database"}, "values": {"neel_temperature_K": null, "mean_field_temperature_K": null, "curie_weiss_temperature_K": -8.0, "model_keeps_the_order": false, "magnon_bandwidth_meV": null, "mean_spins_with_what_they_induce_μB": {"Co": 3.0}, "chief_couplings": [{"pair": "Co–Co", "distance_Å": 5.24, "neighbours": 2, "spins": "parallel", "J_meV": -0.03}, {"pair": "Co–Co", "distance_Å": 6.56, "neighbours": 4, "spins": "opposed", "J_meV": -0.5}, {"pair": "Co–Co", "distance_Å": 6.7, "neighbours": 4, "spins": "opposed", "J_meV": 0.0}, {"pair": "Co–Co", "distance_Å": 7.1, "neighbours": 2, "spins": "parallel", "J_meV": 0.0}]}, "ground_state": {"method": "r²SCAN+U+rVV10", "program": "dft", "energy_above_hull_meV_per_atom": 0, "magnetic_order": "antiferromagnetic"}, "notes_on_the_results": {"notes": ["They are fitted to E = −Σ J e·e over pairs of unit vectors, so a positive J favours parallel spins. There are 5 couplings, out to 8.6 Å, which take in those of longer bonds. Of the couplings, 1 is too small to tell from none, and taken as none. The fit misses the energies by 0.00 meV per spin, where those energies span 2.1 meV per spin. One of the orders lies 0.08 meV per spin below the calculated order.", "All of one atom's couplings add up to: Co +1.92 meV. In such a sum each counts as positive where it favours this order. In the model, parallel spins lie 2.0 meV per spin above this order, with the structure held.", "Cooled in UppASD, the model ends in another collinear order, 0.08 meV per spin below this order. That gain is 7.3% of the cooled state's energy. In that state the Co–Co pairs at 5.24 Å that are parallel in this order have a mean cosine of −1.00, and the Co–Co pairs at 6.70 Å that are opposed in this order have a mean cosine of +1.00.", "In a classical Monte Carlo (UppASD) the cooled state orders at 4.7 K, against 8.0 K in mean field. Since that state isn't the collinear order that was calculated, neither of its temperatures is given as a value."]}, "run_times": {"this_property": ["r²SCAN+U+rVV10 single point, 13 runs (spin-polarised): from 15 s (42 atoms, 36 k-points) to 41 s (84 atoms, 16 k-points) on 16 vCPUs (AMD EPYC), summing to 6.1 min.", "UppASD, classical Heisenberg Monte Carlo temperature scan with the model's ground state (2 spins and 12 couplings per cell, supercells of some thousands of spins): 26 s on 16 vCPUs (Intel Xeon).", "Together these used 1.7 vCPU-hours."]}}